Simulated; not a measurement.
{"material": "amorphous SiO₂/largely crystalline HfO₂ with an oxide layer of Sn", "family": "dipole layers between amorphous silica and largely crystalline hafnia", "design": {"dopant": "Sn", "codopant": null, "share": 50}, "added_cations_1e14_per_cm2": {"Sn": 7.26}, "method": "Learned potentials made this structure. NEP89 quenched the two films, and PET-MAD relaxed them, and then, with every mass set to 25 u, melted the middle of the stack at 5000 K, held it at 3200 K for 4.5 ps, cooled it to 1400 K in 9 ps and then to 100 K, and relaxed it. r²SCAN at 500 eV (PAW, Γ point, dipole correction) then relaxed it for up to 12 steps, towards 0.12 eV/Å. Atoms tagged 0 stayed where the potentials put them, and those tagged 2 moved as one body. The undoped stacks' and crystalline oxides' values were calculated beforehand in the DFT code, with the same PAW files. A threshold shift is the vacuum step of a blank, which is the same stack with a layer of HfO₂, less this stack's.", "check_against_measurements": "This method missed its check: for six elements, differences between mean shifts were 0.32 V off, where 0.25 was allowed and predicting no change gives 0.44. That supports a large change's direction, and not its size. The other quantities are unchecked. No measured shift was compared for Sn.", "limits": "There is no silicon channel, gate metal or fixed charge, and the layer was put at the interface by hand. The potentials have no explicit long-range electrostatics. PET-MAD's energies favour large dipoles more than r²SCAN's do, so it probably exaggerates differences between layers. The slab's free faces can set its gap. The melt's height is fixed by an assumed volume for each oxide, which the added thickness mostly repeats.", "note": "This is one small glass. Its step scatters from glass to glass by 0.6 to 1.2 V, depending on the layer, so only the mean of many is a prediction. A state's shares are as the DFT code divides it among the atoms, and another division would give other shares.", "zero_of_the_shifts": "The blank only adds HfO₂ to HfO₂, which should shift nothing, yet its vacuum step lies 0.26 ± 0.05 V from that of the stack with no layer, for an unknown cause. So the zero of these shifts is unsure by about that much, and those from the blank were mostly more negative than the measured ones. This layer's mean shift is negative from the blank and positive from the stack with no layer, so the calculation doesn't show which way it moves a threshold.", "threshold_shift_of_all_cells_V": {"mean": -0.005, "standard_error": 0.066, "cells": 121, "mean_from_the_stack_with_no_layer": 0.246}, "r2SCAN": {"vacuum_step_hafnia_less_silica_eV": -2.661, "slab_gap_eV": 2.211, "highest_filled_state_shares": {"Si": 0.02, "O": 0.96, "Hf": 0.0, "Sn": 0.01}, "lowest_empty_state_shares": {"Si": 0.04, "O": 0.51, "Hf": 0.01, "Sn": 0.43}, "threshold_shift_V": 0.357, "largest_force_left_eV_per_angstrom": 0.116, "dopants": {"Sn": {"effective_coordination_number": 4.76, "oxygen_bond_angstrom": 2.011, "share_of_its_oxygens_on_Si": 0.44, "share_of_its_oxygens_on_Hf": 0.5}}, "Si_O_Si_bridges": 41, "oxygens_on_one_Si": 14, "O_O_bonds": 0}, "structure_from_the_learned_potentials": {"cell_angstrom": [10.5, 10.5, 30.0], "elements": "Si O Si Si Si O O Si O O Si O O O O O Si O Si O O O O Si O Si Si O O O O Si O O O Si Si Si O O O Si Si Si Si O Si O O O O O O Si O O Si O O O O O O O O O Si O O Si O O Hf Hf O O O O Hf O Hf O O O O O O O Hf O O O O Hf Hf O O O Hf Hf O O Hf Hf O O O Hf O O O O O O O Hf Hf O Hf O O O O O O O O Hf O Hf O Hf Hf O O Hf O Hf O Hf O Hf Hf O O Sn O O Sn Sn Sn O O O O Sn O Sn O O Sn O O O O O Sn O", "tags": "000101000001100001110101011000110100001110110110101011000011010011101011212221211122111211212222122122212211221122212211112211121211211221221111111111111111111111111111", "positions_angstrom": [[4.517, 4.554, 6.462], [3.075, 4.313, 7.155], [4.161, 9.939, 6.479], [7.257, 8.942, 12.367], [8.043, 7.101, 6.544], [4.212, 0.794, 10.511], [4.951, 3.144, 5.805], [3.866, 0.668, 8.96], [1.1, 3.578, 8.822], [8.564, 9.489, 8.91], [5.426, 1.963, 6.822], [0.113, 9.94, 13.041], [9.079, 3.593, 13.25], [9.339, 2.092, 8.55], [1.422, 2.11, 6.714], [8.844, 5.83, 5.948], [1.598, 0.598, 7.295], [8.536, 9.515, 11.562], [3.446, 1.523, 11.747], [9.869, 7.559, 10.291], [9.036, 8.365, 6.606], [10.256, 6.599, 13.305], [6.899, 2.22, 7.388], [10.493, 6.359, 14.89], [2.257, 0.732, 8.773], [4.318, 5.945, 13.748], [9.383, 9.134, 10.272], [7.51, 6.721, 8.042], [4.508, 1.939, 8.176], [8.569, 0.456, 6.653], [2.106, 0.65, 12.04], [1.125, 9.912, 11.758], [5.689, 4.797, 7.568], [1.666, 5.3, 11.298], [2.621, 10.382, 6.259], [6.006, 6.187, 8.341], [9.541, 4.578, 6.663], [8.461, 1.982, 7.168], [3.687, 7.411, 14.06], [3.014, 3.053, 11.364], [0.23, 10.056, 10.42], [9.264, 9.726, 7.443], [2.274, 4.16, 12.278], [2.73, 7.914, 15.292], [1.624, 3.633, 7.269], [4.745, 2.593, 16.341], [10.404, 3.43, 14.126], [5.227, 0.574, 6.007], [5.751, 5.968, 9.908], [0.638, 4.596, 6.404], [9.279, 5.078, 19.24], [5.017, 7.252, 7.62], [0.138, 2.668, 17.272], [6.435, 6.091, 11.373], [9.304, 4.631, 8.297], [4.519, 5.859, 5.47], [5.155, 7.275, 5.993], [0.322, 10.137, 7.488], [6.16, 10.091, 12.321], [4.333, 1.578, 13.056], [6.736, 7.377, 5.61], [2.255, 9.465, 15.11], [4.384, 8.617, 5.572], [4.37, 9.854, 8.118], [1.86, 8.46, 11.744], [9.626, 3.556, 10.734], [8.351, 3.557, 11.795], [8.979, 3.137, 6.147], [5.319, 5.917, 12.521], [10.008, 3.449, 9.182], [1.178, 3.352, 13.154], [1.466, 6.905, 15.337], [3.679, 2.935, 23.009], [2.067, 6.726, 20.387], [8.922, 1.524, 22.524], [3.681, 1.563, 24.484], [1.932, 4.053, 22.707], [9.83, 10.097, 16.042], [0.18, 2.939, 23.005], [7.245, 2.698, 20.856], [5.507, 1.511, 20.356], [1.854, 8.031, 18.839], [5.428, 1.525, 22.523], [3.677, 6.823, 24.454], [7.636, 8.45, 13.868], [0.157, 7.623, 20.784], [5.328, 8.383, 18.953], [1.934, 9.31, 22.695], [5.286, 6.807, 20.358], [3.761, 2.68, 20.943], [7.18, 4.384, 24.528], [1.68, 5.15, 19.198], [3.676, 4.381, 24.53], [0.183, 8.193, 22.976], [5.428, 5.531, 24.093], [8.928, 4.05, 22.713], [3.785, 0.23, 20.153], [3.686, 9.619, 24.514], [8.932, 0.269, 24.101], [7.131, 9.372, 18.896], [5.428, 4.051, 22.717], [0.182, 4.383, 24.522], [7.182, 8.19, 22.98], [3.595, 4.072, 19.403], [0.179, 6.823, 24.447], [5.425, 6.778, 22.501], [3.624, 7.726, 16.662], [8.701, 6.684, 20.328], [5.437, 9.308, 22.698], [1.932, 6.783, 22.497], [6.458, 3.366, 13.796], [7.5, 2.579, 16.808], [7.177, 1.565, 24.485], [0.184, 9.621, 24.514], [0.182, 1.564, 24.474], [8.925, 1.254, 20.487], [3.684, 8.191, 22.977], [7.177, 6.823, 24.456], [7.311, 3.945, 18.85], [3.614, 7.997, 20.841], [6.68, 5.003, 17.162], [5.074, 5.55, 15.185], [8.924, 6.78, 22.498], [7.186, 9.62, 24.519], [3.709, 5.433, 20.859], [1.666, 0.004, 18.698], [0.218, 10.497, 20.846], [1.931, 5.531, 24.086], [6.666, 0.628, 14.86], [7.177, 2.937, 23.01], [0.193, 2.635, 20.78], [9.133, 1.43, 17.046], [8.929, 5.531, 24.088], [2.153, 2.687, 19.019], [7.099, 7.924, 20.822], [5.435, 0.269, 24.102], [1.936, 1.527, 22.522], [0.276, 3.643, 18.947], [8.932, 9.308, 22.696], [1.935, 0.269, 24.099], [10.351, 1.931, 14.878], [0.191, 9.213, 19.29], [3.471, 9.397, 18.55], [6.923, 5.539, 20.057], [8.884, 8.134, 18.933], [5.68, 0.857, 16.565], [3.179, 4.862, 13.431], [9.286, 0.156, 18.721], [5.331, 6.629, 16.934], [0.705, 0.093, 14.733], [8.196, 8.735, 15.689], [7.26, 0.085, 20.573], [5.988, 0.635, 18.591], [8.822, 2.56, 18.923], [4.512, 5.855, 18.584], [6.304, 1.443, 13.075], [7.584, 4.97, 11.521], [0.65, 6.914, 11.615], [9.41, 7.152, 15.777], [5.428, 3.192, 19.083], [6.171, 3.743, 15.642], [10.465, 4.717, 15.139], [6.816, 7.878, 16.9], [6.93, 7.604, 11.505], [7.539, 10.202, 16.995], [4.082, 10.292, 16.977], [1.979, 1.211, 20.405], [7.47, 2.221, 11.629]]}, "structure_after_r2SCAN": {"cell_angstrom": [10.5, 10.5, 30.0], "elements": "Si O Si Si Si O O Si O O Si O O O O O Si O Si O O O O Si O Si Si O O O O Si O O O Si Si Si O O O Si Si Si Si O Si O O O O O O Si O O Si O O O O O O O O O Si O O Si O O Hf Hf O O O O Hf O Hf O O O O O O O Hf O O O O Hf Hf O O O Hf Hf O O Hf Hf O O O Hf O O O O O O O Hf Hf O Hf O O O O O O O O Hf O Hf O Hf Hf O O Hf O Hf O Hf O Hf Hf O O Sn O O Sn Sn Sn O O O O Sn O Sn O O Sn O O O O O Sn O", "tags": "000101000001100001110101011000110100001110110110101011000011010011101011212221211122111211212222122122212211221122212211112211121211211221221111111111111111111111111111", "positions_angstrom": [[4.517, 4.554, 6.462], [3.075, 4.313, 7.155], [4.161, 9.939, 6.479], [7.274, 8.996, 12.42], [8.043, 7.101, 6.544], [4.211, 0.809, 10.515], [4.951, 3.144, 5.805], [3.866, 0.668, 8.96], [1.1, 3.578, 8.822], [8.564, 9.489, 8.91], [5.426, 1.963, 6.822], [0.156, 9.892, 13.043], [9.096, 3.629, 13.272], [9.339, 2.092, 8.55], [1.422, 2.11, 6.714], [8.844, 5.83, 5.948], [1.598, 0.598, 7.295], [8.487, 9.612, 11.553], [3.445, 1.558, 11.735], [9.835, 7.601, 10.389], [9.036, 8.365, 6.606], [10.405, 6.64, 13.385], [6.899, 2.22, 7.388], [10.583, 6.322, 14.959], [2.257, 0.732, 8.773], [4.321, 5.934, 13.771], [9.363, 9.18, 10.294], [7.51, 6.721, 8.042], [4.508, 1.939, 8.176], [8.569, 0.456, 6.653], [2.108, 0.686, 12.053], [1.15, 9.94, 11.735], [5.689, 4.797, 7.568], [1.658, 5.329, 11.314], [2.621, 10.382, 6.259], [6.006, 6.187, 8.341], [9.541, 4.578, 6.663], [8.461, 1.982, 7.168], [3.683, 7.398, 14.095], [3.022, 3.088, 11.347], [0.212, 10.1, 10.431], [9.264, 9.726, 7.443], [2.273, 4.178, 12.276], [2.763, 7.9, 15.349], [1.624, 3.633, 7.269], [4.822, 2.649, 16.453], [10.43, 3.421, 14.126], [5.227, 0.574, 6.007], [5.782, 6.009, 9.924], [0.638, 4.596, 6.404], [9.354, 4.995, 19.28], [5.017, 7.252, 7.62], [0.248, 2.543, 17.312], [6.444, 6.127, 11.4], [9.304, 4.631, 8.297], [4.519, 5.859, 5.47], [5.155, 7.275, 5.993], [0.322, 10.137, 7.488], [6.14, 10.114, 12.458], [4.334, 1.635, 13.048], [6.736, 7.377, 5.61], [2.248, 9.435, 15.185], [4.384, 8.617, 5.572], [4.37, 9.854, 8.118], [1.911, 8.499, 11.682], [9.619, 3.572, 10.734], [8.366, 3.597, 11.811], [8.979, 3.137, 6.147], [5.311, 5.922, 12.536], [10.008, 3.449, 9.182], [1.189, 3.338, 13.138], [1.53, 6.859, 15.495], [3.764, 2.835, 23.038], [2.147, 6.651, 20.408], [9.007, 1.424, 22.553], [3.766, 1.463, 24.512], [2.016, 3.953, 22.736], [9.892, 10.068, 16.034], [0.265, 2.838, 23.033], [7.347, 2.618, 20.893], [5.6, 1.454, 20.382], [1.924, 7.948, 18.862], [5.512, 1.424, 22.552], [3.761, 6.723, 24.483], [7.75, 8.537, 13.907], [0.236, 7.548, 20.811], [5.411, 8.352, 18.985], [2.019, 9.21, 22.724], [5.373, 6.751, 20.38], [3.826, 2.596, 20.969], [7.264, 4.283, 24.557], [1.75, 5.066, 19.253], [3.76, 4.281, 24.558], [0.267, 8.093, 23.004], [5.512, 5.431, 24.122], [9.012, 3.95, 22.741], [3.889, 0.166, 20.154], [3.77, 9.519, 24.542], [9.017, 0.168, 24.13], [7.221, 9.332, 18.89], [5.512, 3.951, 22.746], [0.266, 4.283, 24.551], [7.267, 8.089, 23.008], [3.678, 4.012, 19.422], [0.263, 6.723, 24.476], [5.51, 6.678, 22.53], [3.704, 7.754, 16.7], [8.774, 6.616, 20.347], [5.521, 9.208, 22.727], [2.016, 6.683, 22.526], [6.427, 3.438, 13.799], [7.61, 2.644, 16.859], [7.261, 1.465, 24.514], [0.268, 9.52, 24.542], [0.266, 1.464, 24.503], [8.992, 1.175, 20.507], [3.768, 8.09, 23.006], [7.261, 6.723, 24.485], [7.411, 3.896, 18.835], [3.692, 7.92, 20.871], [6.718, 5.004, 17.193], [5.084, 5.542, 15.21], [9.008, 6.679, 22.527], [7.271, 9.52, 24.548], [3.806, 5.355, 20.885], [1.755, -0.073, 18.739], [0.3, 10.415, 20.873], [2.015, 5.431, 24.115], [6.71, 0.812, 14.916], [7.261, 2.837, 23.039], [0.277, 2.552, 20.807], [9.191, 1.388, 17.058], [9.014, 5.431, 24.117], [2.243, 2.609, 19.05], [7.18, 7.847, 20.861], [5.519, 0.169, 24.131], [2.02, 1.426, 22.551], [0.356, 3.557, 18.968], [9.016, 9.208, 22.725], [2.019, 0.169, 24.128], [10.358, 1.919, 14.872], [0.268, 9.136, 19.312], [3.539, 9.32, 18.542], [6.999, 5.501, 20.031], [8.954, 8.059, 18.953], [5.72, 0.88, 16.612], [3.171, 4.863, 13.449], [9.352, 0.078, 18.736], [5.371, 6.6, 16.956], [0.746, 0.101, 14.712], [8.291, 8.666, 15.741], [7.337, 0.002, 20.599], [6.126, 0.641, 18.609], [8.909, 2.484, 18.948], [4.534, 5.843, 18.604], [6.298, 1.504, 13.092], [7.603, 5.015, 11.565], [0.687, 6.964, 11.64], [9.453, 7.069, 15.837], [5.526, 3.161, 19.161], [6.245, 3.745, 15.664], [10.534, 4.683, 15.165], [6.874, 7.828, 16.918], [6.927, 7.638, 11.605], [7.594, 10.154, 16.98], [4.151, 10.299, 17.02], [2.075, 1.135, 20.425], [7.47, 2.264, 11.666]]}, "run_times": ["melt and quench of 2 cells with the learned potential PET-MAD, 64 runs (168 atoms): 2,210 to 6,397 s each on 4 vCPUs (AMD EPYC, Intel Xeon).", "r²SCAN relaxation, 126 runs (168 atoms): 108 to 1,826 s each on 16 vCPUs (AMD EPYC, Intel Xeon).", "HSE06 single point, 4 runs (168 atoms): 455 to 894 s each on 16 vCPUs (AMD EPYC, Intel Xeon)."]}